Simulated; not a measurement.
{"formula": "HfNiRhPd", "space_group": "Pmmm", "property": "relaxed structure and formation energy", "method": {"name": "r²SCAN", "program": "dft", "known_error": "On magnetic metals in our tests, it missed measured formation enthalpies by 0.08 eV per atom and volumes by 2% on average. Its competing phases and elements may have used any of our builds. Put on one zero, their energies agreed within 0.13 meV per atom in nine of ten, but about one magnetic run in fifty ended in another state."}, "notes": ["A learned potential took the relaxation's first steps, and DFT finished it. No distortion of lower symmetry was looked for, except any that an order of spins or orbitals brings, so the crystal may be unstable against one.", "The values with spin–orbit coupling rest on a further run, with no atom moved and the spins started along c. All the others leave it out.", "The hull is built from a list of measured and predicted phases of these elements, in the same method. Most of those were relaxed by a learned potential and then loosely by DFT, which in a few left the potential's cell as it was.", "In our tests the cohesive energies of 22 transition metals missed by 0.4 eV per atom on average, and a compound carries its elements' errors in proportion.", "The states at the Fermi level are averaged over about 0.1 eV.", "Our list of phases has no other structure of this formula, so none was compared.", "r²SCAN can give a metal moments that are too large, or that the real one lacks, and can choose the wrong order."], "structure": {"cell": {"a": 3.795, "b": 3.831, "c": 4.002}, "sites": [["Hf", "1a", 0, 0, 0], ["Ni", "1g", 0, 0.5, 0.5], ["Rh", "1f", 0.5, 0.5, 0], ["Pd", "1d", 0.5, 0, 0.5]], "relaxed_in": "r²SCAN", "before_relaxation": {"source": "a calculated one from the Alexandria database", "space_group": "Pmmm", "cell": {"a": 3.833, "b": 3.873, "c": 4.021}, "sites": [["Hf", "1a", 0, 0, 0], ["Ni", "1g", 0, 0.5, 0.5], ["Rh", "1f", 0.5, 0.5, 0], ["Pd", "1d", 0.5, 0, 0.5]]}}, "values": {"formation_energy_eV_per_atom": -0.704, "energy_above_hull_meV_per_atom": 27, "cohesive_energy_eV_per_atom": 5.84, "band_gap_eV": 0.0, "states_at_fermi_level_per_eV_per_atom": 0.59, "unenhanced_sommerfeld_coefficient_mJ_per_K2_per_mol_of_atoms": 1.39, "density_g_per_cm3": 12.74, "volume_Å3_per_atom": 14.55, "magnetic_order": "ferromagnetic", "kind_of_order_is_decided_in_this_method": true, "net_moment_μB_per_formula_unit": 0.6, "formation_energy_with_spin_orbit_eV_per_atom": -0.705, "band_gap_with_spin_orbit_eV": 0.0, "states_at_fermi_level_with_spin_orbit_per_eV_per_atom": 0.59, "dimensions_of_bonding": 3, "is_polar": false, "nearest_neighbours_Å": {"Hf–Rh": 2.7, "Ni–Pd": 2.7}, "neighbours": {"Hf": "4 Rh at 2.70 Å, 4 Pd at 2.76 Å and 4 Ni at 2.77 Å [cuboctahedron]", "Ni": "4 Pd at 2.70 Å, 4 Rh at 2.76 Å and 4 Hf at 2.77 Å [cuboctahedron]", "Rh": "4 Hf at 2.70 Å, 4 Ni at 2.76 Å and 4 Pd at 2.77 Å [cuboctahedron]", "Pd": "4 Ni at 2.70 Å, 4 Hf at 2.76 Å and 4 Rh at 2.77 Å [cuboctahedron]"}, "shortest_distances_of_other_pairs_Å": {"Hf–Hf": 3.8, "Ni–Ni": 3.8, "Rh–Rh": 3.8, "Pd–Pd": 3.8}, "lowest_mixture_of_other_formulas": [{"formula": "Hf2Ni3Rh3", "space_group": "Pmmm", "share_of_atoms": 0.4, "formation_energy_eV_per_atom": -0.651, "structure_is_from": "Alexandria"}, {"formula": "Hf2RhPd5", "space_group": "Pbam", "share_of_atoms": 0.4, "formation_energy_eV_per_atom": -0.87, "structure_is_from": "Alexandria"}, {"formula": "HfNi2Rh", "space_group": "P4/mmm", "share_of_atoms": 0.2, "formation_energy_eV_per_atom": -0.609, "structure_is_from": "Alexandria"}], "energy_above_that_mixture_meV_per_atom": 27}, "notes_on_the_results": {"notes": ["The formation energy is relative to hcp Hf, ferromagnetic fcc Ni, fcc Rh and fcc Pd (ferromagnetic in r²SCAN, unlike the real metal; the moments lower that metal by about 10 meV per Pd atom)."]}, "run_times": {"relaxation_and_ground_state": ["The learned potential PET-OMat, first guess at the structure, which DFT may not use (4 atoms): 9 s on 4 vCPUs (AMD EPYC).", "r²SCAN single point, 12 runs: from 8 s (4 atoms, 150 k-points, spin-polarised) to 69 s (8 atoms, 350 k-points, spin-polarised, light settings) on 4 vCPUs (AMD EPYC), summing to 4.8 min.", "r²SCAN single point, 3 runs (8 atoms, spin-polarised): from 12 s (384 k-points, light settings) to 37 s (1,960 k-points) on 16 vCPUs (AMD EPYC), summing to 80 s.", "r²SCAN relaxation, 6 runs (spin-polarised): from 11 s (4 atoms, 640 k-points, 5 steps) to 66 s (8 atoms, 1,960 k-points, 4 steps) on 16 vCPUs (AMD EPYC), summing to 3.0 min.", "r²SCAN single point, 3 runs (8 atoms, spin-polarised, light settings): from 82 s (392 k-points) to 2.0 min (360 k-points) on 4 vCPUs (AMD EPYC), summing to 4.8 min.", "r²SCAN single point (8 atoms, 360 k-points, spin-polarised, light settings): 32 s on 16 vCPUs (AMD EPYC).", "r²SCAN single point with band energies (4 atoms, 3,920 k-points, bands at 559 k-points, spin-polarised): 22 s on 16 vCPUs (AMD EPYC).", "r²SCAN single point with density of states (4 atoms, 2,662 k-points, spin-polarised): 18 s on 16 vCPUs (AMD EPYC).", "r²SCAN+SOC single point with density of states (4 atoms, 2,662 k-points): 43 s on 16 vCPUs (AMD EPYC).", "Together these used 2.3 vCPU-hours."]}}